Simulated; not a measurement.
{"formula": "NaSeO2Br", "space_group": "P2_1/m", "property": "electric field gradients and quadrupole couplings", "method": {"name": "r²SCAN", "program": "dft", "known_error": "In our tests on 74 crystals, 83 quadrupole couplings of various elements lay typically 10% from the measured ones, and within 25% four times in five, though small ones can be far off."}, "notes": ["The gradients are for atoms at rest. Vzz is the tensor's principal value of largest size. A coupling is the size of eQVzz/h, for the isotope's tabulated quadrupole moment Q (Stone, IAEA, INDC(NDS)-0833, 2021). A site's number counts its element's sites in the structure's order.", "The remaining notes are on the crystal's structure and ground state.", "The gap in r²SCAN is typically 20 to 30% too narrow, by our tests."], "structure": {"cell": {"a": 6.345, "b": 4.009, "c": 7.371, "beta": 103.49}, "sites": [["Na", "2e", 0.2154, 0.25, 0.457], ["Se", "2e", 0.1266, 0.25, 0.8972], ["Br", "2e", 0.5621, 0.25, 0.2683], ["O", "2e", 0.9317, 0.25, 0.0471], ["O", "2e", 0.9717, 0.25, 0.6863]], "relaxed_in": "r²SCAN", "starting_structure": "a calculated one from the Alexandria database"}, "values": {"sites": {"Na": {"Vzz_1e21_V_per_m2": -0.34, "asymmetry": 0.73, "isotope": "23Na", "quadrupole_coupling_size_MHz": 0.861, "highest_NQR_line_MHz": 0.467}, "Se": {"Vzz_1e21_V_per_m2": -39.5, "asymmetry": 0.53}, "Br": {"Vzz_1e21_V_per_m2": 4.07, "asymmetry": 0.46, "Vzz_axis": "along its bonds to Na and O", "isotope": "79Br", "quadrupole_coupling_size_MHz": 30.4, "highest_NQR_line_MHz": 15.7}, "O1": {"Vzz_1e21_V_per_m2": -14.6, "asymmetry": 0.38, "isotope": "17O", "quadrupole_coupling_size_MHz": 9.05, "highest_NQR_line_MHz": 2.64}, "O2": {"Vzz_1e21_V_per_m2": 13.4, "asymmetry": 0.18, "isotope": "17O", "quadrupole_coupling_size_MHz": 8.27, "highest_NQR_line_MHz": 2.47}}}, "ground_state": {"method": "r²SCAN", "program": "dft", "energy_above_hull_meV_per_atom": 53, "magnetic_order": "none"}, "notes_on_the_results": {"notes": ["By Löwdin's projections, Br's p orbital along the axis of Vzz holds 1.87 electrons, and the two across it 1.91 each on average. These counts move charge from anions to cations, so they compare only between sites with like neighbours, and to about 0.03 electron. In our tests an imbalance of under 0.2 electron followed the gradient poorly."]}, "run_times": {"this_property": ["r²SCAN single point with electric field gradients (10 atoms, 210 k-points): 19 s on 4 vCPUs (Intel Xeon).", "r²SCAN single point (10 atoms, 210 k-points): 25 s on 4 vCPUs (Intel Xeon).", "Together these used 2.9 vCPU-minutes."]}}